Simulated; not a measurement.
{"title": "Ru dissolved in ZrSi₂", "series": ["Guests in ZrSi₂, between the sites", "Guests in ZrSi₂, on the Si site", "Guests in ZrSi₂, on the Zr site", "Ru in silicides, between the sites", "Ru in silicides, on a metal's site", "Ru in silicides, on a non-metal's site"], "method": "Plane-wave PAW DFT in our DFT code, in a neutral periodic cell of the ideal crystal, of fixed size, at 0 K, with no zero-point energy or spin–orbit coupling. The learned potential PET-MAD-S 1.6 proposed starting structures, and gives none of the values. r²SCAN relaxed them with quicker settings: a 2×2×2 k-mesh, a smearing of 0.2 eV, coarser grids, larger cores for a host's late metals, and plane waves that fade out around 390 eV. r²SCAN's energies are single points at those structures, on a 5×5×5 mesh (interpolated from a coarser one) with that cutoff at 450 eV and a search for lower electronic and magnetic states, and are extrapolated from a smearing of 0.1 eV to none. PBEsol, RPBE and optB86b-vdW gave single points on the coarse mesh, with spin only where r²SCAN has moments and with those structures stretched to each one's own lattice, and take r²SCAN's correction for the mesh.", "definitions": "A solution energy is that of putting one guest atom in the crystal, and is positive where that costs energy. The guest comes from hexagonal close-packed Ru. A removed host atom goes to a reservoir at either of two limits. Each is where the host meets that pure element (hexagonal close-packed Zr; diamond-cubic Si) or, if that comes first, where the other element's vacancies cost nothing. Each method has its own limits, which are named as in r²SCAN. These are outer bounds, which ignore antisites, the host's other compounds and any that the guest would form. A relaxation volume is by how much the defect would swell the crystal at a fixed shape (which the bulk modulus also assumes), from the cell's pressure. The strain energy is roughly what that swelling would take off the solution energy, and hasn't been taken off. A route's highest saddle includes the making of any vacancy, and so is its activation energy in equilibrium, along its easiest direction. Routes and sites that aren't listed aren't compared, and may be lower.", "known_errors": "These solution energies haven't been checked against measurements. Interstitials' barriers in compounds haven't been checked against measurements. In compounds, activation energies were on average 51% off the measured ones, and 9 of 10 were too high. That misses our mark for the values. In tests, a final mesh 1.6 times as dense moved 9 solution energies by 0.03 eV on average (0.9% of their size, and 0.06 eV at most). Cells of twice the size moved 15 solution energies by 0.05 eV on average (1.4% of their size, and 0.19 eV at most). VASP in our DFT code's place moved 9 solution energies by 0.01 eV on average (0.3% of their size, and 0.03 eV at most).", "doubts": ["Some of these results are doubtful; see the notes after them."], "host": {"name": "ZrSi₂", "structure": "ZrSi₂ type (C49)", "space_group": "Cmcm (63)", "r²SCAN lattice constants, Å": [3.688, 14.868, 3.666], "r²SCAN bulk modulus, GPa": 133, "supercell": "120 sites, at least 13.93 Å from their images", "formation energy, eV per atom": {"r²SCAN": -0.66, "PBEsol": -0.76, "RPBE": -0.63, "optB86b-vdW": -0.67}, "r²SCAN mean Bader charges, e": {"Zr": 1.44, "Si": -0.72}, "r²SCAN chemical potentials, in eV from the pure elements'": {"Zr-rich (where Si vacancies cost nothing)": {"Zr": -0.4, "Si": -0.79}, "Si-rich": {"Zr": -1.99, "Si": 0.0}}}, "sites": {"on the Zr site": {"solution energy, eV": {"against pure Zr": {"r²SCAN": 2.62, "PBEsol": 2.73, "RPBE": 2.45, "optB86b-vdW": 2.68}, "Zr-rich (where Si vacancies cost nothing)": {"r²SCAN": 2.21, "PBEsol": 2.73, "RPBE": 2.23, "optB86b-vdW": 2.68}, "Si-rich": {"r²SCAN": 0.63, "PBEsol": 0.46, "RPBE": 0.57, "optB86b-vdW": 0.67}}, "agreement": "r²SCAN, PBEsol, RPBE and optB86b-vdW put its value against pure Zr from 2.45 to 2.73 eV, a spread of 11% of r²SCAN's value.", "in r²SCAN": {"guest's nearest atoms' distances, Å": {"Si": [2.39, 2.39, 2.4, 2.4, 2.77, 2.77, 2.78, 2.78]}, "guest's Bader charge, e": -0.9, "guest's Bader volume, Å³": 18.6, "guest's moment, μB": 0.0, "relaxation volume, Å³": -5.0, "those distances in the perfect crystal, Å": {"Si": [2.72, 2.72, 2.72, 2.72, 2.82, 2.82, 2.82, 2.82, 2.98, 2.98]}, "guest's distance from the site, Å": 0.7, "largest move of a host atom, Å": 0.24, "strain energy of the fixed cell, eV": 0.01, "atoms around the guest (x y z from it, Å)": "Si 1.86 -1.50 -0.01; Si -1.87 -1.50 -0.01; Si 0.00 -1.51 1.86; Si 0.00 -1.51 -1.87; Si 1.65 1.43 1.69; Si -1.66 1.43 1.69; Si 1.65 1.44 -1.71; Si -1.66 1.44 -1.71"}}, "on the Si site": {"solution energy, eV": {"against pure Si": {"r²SCAN": 0.68, "PBEsol": 0.92, "RPBE": 0.64, "optB86b-vdW": 0.77}, "Zr-rich (where Si vacancies cost nothing)": {"r²SCAN": -0.11, "PBEsol": -0.22, "RPBE": -0.19, "optB86b-vdW": -0.23}, "Si-rich": {"r²SCAN": 0.68, "PBEsol": 0.92, "RPBE": 0.64, "optB86b-vdW": 0.77}}, "agreement": "r²SCAN, PBEsol, RPBE and optB86b-vdW put its value against pure Si from 0.64 to 0.92 eV, a spread of 41% of r²SCAN's value.", "in r²SCAN": {"guest's nearest atoms' distances, Å": {"Si": [2.53, 2.53, 2.53, 2.53], "Zr": [2.83, 2.83, 2.83, 2.83]}, "guest's Bader charge, e": -0.82, "guest's Bader volume, Å³": 18.7, "guest's moment, μB": 0.0, "relaxation volume, Å³": 1.4, "those distances in the perfect crystal, Å": {"Si": [2.6, 2.6, 2.6, 2.6], "Zr": [2.82, 2.82, 2.82, 2.82]}, "guest's distance from the site, Å": 0.02, "largest move of a host atom, Å": 0.13, "strain energy of the fixed cell, eV": 0.0, "atoms around the guest (x y z from it, Å)": "Si -1.79 0.00 -1.78; Si -1.79 0.00 1.78; Si 1.79 0.00 -1.78; Si 1.79 0.00 1.78; Zr 0.00 -2.12 -1.88; Zr 0.00 -2.12 1.88; Zr 1.87 2.13 0.00; Zr -1.87 2.13 0.00; Si -1.81 -2.81 0.00; Si 1.81 -2.81 0.00; Si 0.00 2.86 -1.83; Si 0.00 2.86 1.83", "each Wyckoff site's energy over the lowest, with the quicker settings, eV": [["4c", 0.5], ["4c", 0.0]]}}, "added, as an interstitial": {"solution energy, eV": {"r²SCAN": -1.02, "PBEsol": -0.67, "RPBE": -0.78, "optB86b-vdW": -0.63}, "agreement": "r²SCAN, PBEsol, RPBE and optB86b-vdW put it from -1.02 to -0.63 eV, a spread of 38% of r²SCAN's value.", "in r²SCAN": {"form": "The guest lies off the sites, 2.0 Å from the nearest.", "guest's nearest atoms' distances, Å": {"Si": [2.29, 2.29, 2.29, 2.29, 2.29], "Zr": [2.95]}, "guest's Bader charge, e": -2.01, "guest's Bader volume, Å³": 19.3, "guest's moment, μB": 0.0, "relaxation volume, Å³": 17.1, "atoms around the guest (x y z from it, Å)": "Si 0.00 -2.29 0.00; Si 0.00 0.84 -2.13; Si 0.00 0.83 2.13; Si -2.13 0.85 0.00; Si 2.13 0.85 0.00; Zr 0.00 2.95 0.00; Zr 1.88 -1.36 1.88; Zr -1.88 -1.36 1.88; Zr 1.88 -1.36 -1.88; Zr -1.88 -1.36 -1.88", "strain energy of the fixed cell, eV": 0.06}}}, "compared": {"Zr-rich (where Si vacancies cost nothing)": {"lowest of these sites": {"r²SCAN": "interstitial", "PBEsol": "interstitial", "RPBE": "interstitial", "optB86b-vdW": "interstitial"}, "each route's highest saddle over the guest on its lowest site, eV": {"as an interstitial": {"r²SCAN": 3.73, "PBEsol": 3.49, "RPBE": 3.43, "optB86b-vdW": 3.52}, "by Zr vacancies": {"r²SCAN": 9.91, "PBEsol": 10.58, "RPBE": 9.37, "optB86b-vdW": 10.2}}, "lowest of these routes": {"r²SCAN": "as an interstitial", "PBEsol": "as an interstitial", "RPBE": "as an interstitial", "optB86b-vdW": "as an interstitial"}}, "Si-rich": {"lowest of these sites": {"r²SCAN": "interstitial", "PBEsol": "interstitial", "RPBE": "interstitial", "optB86b-vdW": "interstitial"}, "each route's highest saddle over the guest on its lowest site, eV": {"as an interstitial": {"r²SCAN": 3.73, "PBEsol": 3.49, "RPBE": 3.43, "optB86b-vdW": 3.52}, "by Zr vacancies": {"r²SCAN": 6.74, "PBEsol": 6.02, "RPBE": 6.05, "optB86b-vdW": 6.18}}, "lowest of these routes": {"r²SCAN": "as an interstitial", "PBEsol": "as an interstitial", "RPBE": "as an interstitial", "optB86b-vdW": "as an interstitial"}}}, "notes_on_the_results": {"doubts": ["The route by Zr vacancies has doubts, which its own record lists."]}, "run_times": ["r²SCAN relaxation of the perfect supercell, in our DFT code (120 atoms): 83 s on 16 vCPUs (AMD EPYC).", "r²SCAN single points at the full cutoff, on the fine mesh with a search for lower electronic states, and on the coarse mesh, in our DFT code, 11 runs (120 to 121 atoms): 32 to 38 s each on one H100.", "single points in PBEsol, RPBE, optB86b-vdW, in our DFT code, 4 runs (120 to 121 atoms): 11 to 41 s each on one H100.", "relaxations of a reference crystal or molecule in each functional, in our DFT code, 8 runs (2 to 8 atoms): 6 to 79 s each on 8 vCPUs (AMD EPYC).", "a search for single sites' forms with the learned potential PET-MAD-S 1.6, which only proposes structures, 2 runs (120 atoms): 114 to 214 s each on 4 vCPUs (Intel Xeon).", "r²SCAN relaxations of one site, in our DFT code, 2 runs (120 atoms): 194 to 457 s each on 8 vCPUs (AMD EPYC 9755).", "a search for forms and paths with the learned potential PET-MAD-S 1.6, which only proposes structures (121 atoms): 2,839 s on 8 vCPUs (AMD EPYC).", "a stretch of the search for the lowest path, which is many r²SCAN relaxations and elastic bands, in our DFT code, 2 runs (121 atoms): 330 to 732 s each on one H100.", "a search for forms and paths with the learned potential PET-OMat-S 1.0, which only proposes structures (121 atoms): 1,503 s on 8 vCPUs (Intel Xeon)."]}